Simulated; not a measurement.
{"formula": "GaTe", "space_group": "R3m", "property": "relaxed structure and formation energy", "method": {"name": "r²SCAN+rVV10", "program": "dft", "known_error": "On layered crystals in our tests, it missed measured formation enthalpies by 0.08 eV per atom and volumes by 1.9% on average. Its competing phases and elements may have used any of our builds. Put on one zero, their energies agreed within 0.13 meV per atom in nine of ten, but about one magnetic run in fifty ended in another state."}, "notes": ["A learned potential took the relaxation's first steps, and DFT finished it. No distortion of lower symmetry was looked for, except any that an order of spins or orbitals brings, so the crystal may be unstable against one.", "The values with spin–orbit coupling rest on a further run, with no atom moved. All the others leave it out.", "The hull is built from a list of measured and predicted phases of these elements, in the same method. Most of those were relaxed by a learned potential and then loosely by DFT, which in a few left the potential's cell as it was.", "A label such as Ga1 counts that element's sites, in the structure's order.", "The formation energy is relative to α-Ga and trigonal Te.", "Without spin–orbit coupling, a narrow gap in r²SCAN+rVV10 of a compound of Sb, Te, Hg or Tl can be too wide as well as too narrow."], "caution": "Some of these results are doubtful; see the notes after them.", "values": {"formation_energy_eV_per_atom": -0.412, "energy_above_hull_meV_per_atom": 0, "cohesive_energy_eV_per_atom": 3.18, "band_gap_eV": 0.6, "gap_is_direct": false, "least_direct_gap_eV": 1.1, "density_g_per_cm3": 5.4, "volume_Å3_per_atom": 30.36, "magnetic_order": "none", "formation_energy_with_spin_orbit_eV_per_atom": -0.405, "band_gap_with_spin_orbit_eV": 0.51, "least_direct_gap_with_spin_orbit_eV": 1.02, "dimensions_of_bonding": 2, "is_polar": true, "nearest_neighbours_Å": {"Ga–Ga": 2.43, "Ga–Te": 2.66}, "neighbours": {"Ga1": "1 Ga at 2.43 Å and 3 Te at 2.66 Å [GaTe₃, with angles of 100°]", "Ga2": "1 Ga at 2.43 Å and 3 Te at 2.67 Å [GaTe₃, with angles of 100°]", "Te1": "3 Ga at 2.66 Å", "Te2": "3 Ga at 2.67 Å"}, "lowest_mixture_of_other_formulas": [{"formula": "Ga7Te10", "space_group": "R32", "share_of_atoms": 0.85, "formation_energy_eV_per_atom": -0.388, "structure_is_from": "the Materials Project"}, {"formula": "Ga", "share_of_atoms": 0.15}], "energy_above_that_mixture_meV_per_atom": -83}, "measured": ["Measured on GaTe (monoclinic layered, C2/m): band gap 1.66 eV (photoluminescence).", "Measured on GaTe (C2/m): band gap 1.66 eV (298 K).", "Measured on GaTe (layered, C2/m): band gap 1.66 eV (300 K).", "Measured on GaTe (monoclinic, C2/m): density 5.44 g/cm³.", "Measured on GaTe (C2/m): formation enthalpy -78 kJ/mol (298 K, calorimetry).", "Measured on GaTe (C2/m): formation enthalpy -78.8 kJ/mol (298 K, calorimetry).", "Measured on GaTe (P63/mmc): smallest direct gap 1.45 eV (film, optical transmission).", "Measured on GaTe (C2/m): volume 29.94 Å³/atom (diffraction)."], "structure": {"cell": {"a": 4.071, "c": 25.381}, "sites": [["Ga", "3a", 0, 0, 0], ["Ga", "3a", 0, 0, 0.0956], ["Te", "3a", 0, 0, 0.2839], ["Te", "3a", 0, 0, 0.4785]], "relaxed_in": "r²SCAN+rVV10", "before_relaxation": {"source": "a calculated one from the Alexandria database", "space_group": "R3m", "cell": {"a": 4.133, "c": 27.294}, "sites": [["Ga", "3a", 0, 0, 0], ["Ga", "3a", 0, 0, 0.0904], ["Te", "3a", 0, 0, 0.2867], ["Te", "3a", 0, 0, 0.4704]]}}, "notes_on_the_results": {"notes": ["With a gap as narrow as this crystal's, r²SCAN+rVV10 can put the wrong valley lowest, as it does in Ge.", "Through its 3 Te, each Ga shares corners with 6 Ga (Ga–Te–Ga 100°).", "The strongest bonds, judged by their lengths, form layers, and the shortest contact between those is Te–Te at 4.23 Å.", "Another structure of this formula, a measured one (COD 2107252) in space group C2/m, lies 4 meV per atom below the crystal, which counts as a tie, and has nearly the same volume.", "No moments survive from a start with parallel spins.", "The band gap is indirect, from the zone-boundary point k = (0, 0, 1.5) to the zone-boundary point k = (0, 0.5, 1). The least direct gap lies at the zone-boundary point k = (0, 0, 1.5). Here k is in the reciprocal axes of the conventional cell."]}, "run_times": {"relaxation_and_ground_state": ["The learned potential PET-MAD, first guess at the structure, which DFT may not use (4 atoms): 11 s on 4 vCPUs (Intel Xeon).", "r²SCAN+rVV10 single point, 2 runs (4 atoms, 100 k-points): 5 s and 8 s (spin-polarised) on 4 vCPUs (AMD EPYC).", "r²SCAN+rVV10 relaxation, 2 runs (4 atoms): 10 s (100 k-points, 7 steps) and 19 s (392 k-points, 5 steps) on 4 vCPUs (AMD EPYC).", "r²SCAN+rVV10 single point with band energies, 2 runs (4 atoms, 242 k-points): 8 s (bands at 38 k-points) and 16 s (bands at 150 k-points) on 4 vCPUs (AMD EPYC).", "r²SCAN+rVV10+SOC single point with band energies (4 atoms, 100 k-points, bands at 8 k-points): 12 s on 4 vCPUs (AMD EPYC).", "Together these used 5.9 vCPU-minutes."]}}